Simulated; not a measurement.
{"formula": "CaV2O6", "space_group": "C2/c", "property": "large polarons", "method": {"name": "r²SCAN, by Fröhlich's model and Feynman's solution of it, from the band masses, the Born charges and the vibrations at Γ", "program": "dft", "known_error": "In our tests on six simple semiconductors and halides, the electrons' coupling lay within 20% of the value that follows from measurements in five (listed by Devreese, arXiv:cond-mat/0004497) and was half of it in CuCl (whose measured phonon we took from memory), and holes, edges of d or f bands and compounds of Pb, Bi or Po weren't tested."}, "notes": ["Masses are in electron masses, at the polar phonons' energy from each band edge, and α is the Fröhlich coupling. The model leaves out short-range forces, which can trap a carrier whatever its α.", "Here k is in the reciprocal vectors of the cell that is given.", "The remaining notes are on the crystal's structure and ground state.", "In our tests on thirteen oxides of pentavalent V, the gap in r²SCAN was from 13% narrower than the measured one to 30% wider, and more often wider."], "values": {"electron_frohlich_coupling": 5.08, "electron_polaron_binding_meV": 378, "electron_polaron_mass_m_e": null, "hole_frohlich_coupling": 5.65, "hole_polaron_binding_meV": null, "hole_polaron_mass_m_e": null, "mean_longitudinal_polar_phonon_meV": 70}, "structure": {"cell": {"a": 10.572, "b": 9.799, "c": 5.902, "beta": 109.81}, "sites": [["Ca", "4e", 0, 0.1074, 0.25], ["V", "8f", 0.2011, 0.4204, 0.2384], ["O", "8f", 0.1311, 0.0672, 0.6533], ["O", "8f", 0.1397, 0.4968, 0.4537], ["O", "8f", 0.1551, 0.2601, 0.2099]], "relaxed_in": "r²SCAN", "starting_structure": "a calculated one from the Alexandria database"}, "ground_state": {"method": "r²SCAN", "program": "dft", "energy_above_hull_meV_per_atom": 7, "magnetic_order": "none"}, "notes_on_the_results": {"notes": ["ε∞ is 3.33 and ε₀ is 7.42, and 1/ε∞ − 1/ε₀, as a mean over directions, is 0.165. The longitudinal polar modes that screen most lie between 26 and 127 meV. One mean stands for them only roughly.", "Electrons, at a point near k = (0.22, 0, 0.45): the conductivity mass is 3.6, and α uses ⟨√m⟩² = 4.2. Summed over the polar modes, α is 5.08, and with a mean phonon of 69 meV the length √(ħ/2mω) is 3.6 Å. The polaron is bound by 378 meV, and its mass is 18. With the band's anisotropy, the coupling adds to the polaron's mass, to first order, as α = 5.88 would in a round band. By direction and band, the masses run from about 2.2 to 13 or more, so one mass stands for them only roughly. The polaron's mass counts as no value, since at so strong a coupling it rises steeply with any error in α, and the carrier may trap itself.", "Holes, at Γ: the conductivity mass is 6.4, and α uses ⟨√m⟩² = 5.6, over 2 bands. Summed over the polar modes, α is 5.65, and with a mean phonon of 73 meV the length √(ħ/2mω) is 3.1 Å. The polaron is bound by 455 meV, and its mass is 59. With the band's anisotropy, the coupling adds to the polaron's mass, to first order, as α = 7.24 would in a round band. The bands' mixing, which is left out, would make the polaron heavier. By direction and band, the masses run from about 2.5 to 37 or more, so one mass stands for them only roughly. The polaron's binding and mass count as no value, since so strongly coupled a carrier may well trap itself and hop, which a large polaron's model doesn't describe. Many carriers would lie further from the edge than the band was followed, so the conductivity mass and the polaron's mass are rough. At a point near k = (0.22, 0, 0.45) the valence bands are within 0.04 eV of this edge, which a parabola with that conductivity mass wouldn't be, so the holes' values are rough.", "Each band within 0.12 eV of an edge is calculated out to 0.4 Å⁻¹ from it, and interpolated smoothly between the calculated directions. The conductivity mass is from the carriers' mean squared speed in those bands, by Boltzmann's weights. Their kT is set to two fifths of the phonons' energy, so that a parabolic band's current would be carried at that energy.", "For the coupling and the range of masses, a band is taken as a parabola in each direction, which understates α and the polaron's mass where it flattens further out. Where it doesn't reach the phonons' energy, the parabola is fitted where it comes nearest to that, and is rough. In the coupling, a split-off band counts by its Boltzmann factor at 300 K, or is left out if it's over 0.04 eV away and flat in some direction. A polaron's mass is the conductivity mass times the factor that Feynman's whole solution gives for the ellipsoid that best fits its band.", "The remaining notes are on the crystal's structure and ground state.", "The crystal lies 7 meV per atom above another structure of this formula, one from the Materials Project in space group C2/m."]}, "run_times": {"this_property": ["r²SCAN DFPT Γ-point phonons, permittivity and Born charges with their ground state (18 atoms, 36 k-points, further k-points of its own for the field's response): 33 s on 16 vCPUs (AMD EPYC).", "r²SCAN single point with band energies, 2 runs (18 atoms, 36 k-points): 13 s (bands at 197 k-points) and 16 s (bands at 105 k-points) on 16 vCPUs (AMD EPYC).", "r²SCAN single point with band energies, 2 runs (18 atoms, 36 k-points): 8 s (bands at 1 k-point) and 13 s (bands at 15 k-points) on 4 vCPUs (AMD EPYC).", "Together these used 18 vCPU-minutes."]}}